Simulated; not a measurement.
{"formula": "Sr2CaWO6", "space_group": "I4/m", "property": "dielectric response", "method": {"name": "r²SCAN perturbation theory, at 0 K", "program": "dft", "known_error": "In our tests against measurements, in r²SCAN, electronic permittivities under 5, in transition metals' compounds, were typically 10% off (4 crystals)."}, "notes": ["The indices and the reflectance, at normal incidence, hold well below the gap and above the vibrations, and the polarisability is by Clausius and Mossotti's relation. A single permittivity is a mean over directions, and the single index and the reflectance follow from the mean electronic permittivity. The principal indices are listed lowest first, and the birefringence is their spread.", "Tensors have x along a and y in the plane of a and b, and a Born tensor is that of the atom at its site's listed position, with a row for each direction of the field. An element's sites are numbered in the structure's order.", "The listed frequencies are harmonic, at Γ and transverse, with each degenerate set given once, and a negative one is imaginary. Stability away from Γ wasn't calculated.", "The values leave out spin–orbit coupling.", "The remaining notes are on the crystal's structure and ground state.", "A real form can lie above another if it is made at high pressure or temperature. DFT can also misrank two forms, as r²SCAN puts rutile above anatase, and hcp Co above bcc.", "In a wide-gap oxide of Ti, V, Nb, Ta, Mo or W, the gap in r²SCAN is typically 0 to 15% below the measured edge of absorption, by our tests."], "values": {"static_permittivity": null, "electronic_permittivity": 4.02, "ionic_permittivity": null, "refractive_index": 2.01, "principal_refractive_indices": [1.999, 1.999, 2.017], "birefringence": 0.018, "reflectance_below_the_gap": 0.112, "electronic_polarisability_Å3_per_formula_unit": 16.6, "static_permittivity_tensor": null, "electronic_permittivity_tensor": [[4.0, 0, 0], [0, 4.0, 0], [0, 0, 4.07]], "born_charges_e": [{"site": "Sr", "mean": 2.52, "tensor": [[2.41, -0.08, 0], [0.08, 2.41, 0], [0, 0, 2.74]]}, {"site": "Ca", "mean": 3.0, "tensor": [[2.95, 0.32, 0], [-0.32, 2.95, 0], [0, 0, 3.1]]}, {"site": "W", "mean": 7.12, "tensor": [[7.15, -0.04, 0], [0.04, 7.15, 0], [0, 0, 7.04]]}, {"site": "O1", "mean": -2.51, "tensor": [[-1.7, -0.05, 0], [0.05, -1.7, 0], [0, 0, -4.13]]}, {"site": "O2", "mean": -2.53, "tensor": [[-3.5, -1.09, 0], [-1.08, -2.26, 0], [0, 0, -1.84]]}], "infrared_active_frequencies_cm-1": [94, 152, 203, 256, 277, 318, 324, 578, 608], "permittivity_that_each_adds": null, "other_optical_frequencies_cm-1": [-85, 134, 139, 246, 258, 422, 448, 608, 612, 838], "highest_polar_longitudinal_frequency_cm-1": 760}, "measured": ["Measured on Sr2CaWO6 (P21/c): highest zone-centre phonon 818 cm⁻¹ (powder, Raman)."], "structure": {"cell": {"a": 5.754, "c": 8.355}, "sites": [["Sr", "4d", 0, 0.5, 0.25], ["Ca", "2a", 0, 0, 0], ["W", "2b", 0, 0, 0.5], ["O", "4e", 0, 0, 0.2694], ["O", "8h", 0.2091, 0.3366, 0]], "relaxed_in": "r²SCAN", "starting_structure": "a calculated one from the Materials Project"}, "ground_state": {"method": "r²SCAN", "program": "dft", "energy_above_hull_meV_per_atom": 17, "magnetic_order": "none"}, "notes_on_the_results": {"notes": ["The static permittivity is too unsure to count as a result. A vibration at Γ is imaginary, at 85i cm⁻¹, so in r²SCAN the crystal would distort, unless zero-point motion or heat holds it. The ions' response holds only at a minimum. As calculated, the static permittivity would be 32.2 in the plane of a and b and 18.0 along c, with a mean of 27.5.", "The lowest optical vibration's kinetic energy is 83% O and 17% Sr, and the highest one's 100% O.", "By site, the lowest vibration's kinetic energy is 49% O1, 34% O2 and 17% Sr.", "The structure's symmetry forbids piezoelectricity.", "The remaining notes are on the crystal's structure and ground state.", "The crystal lies 17 meV per atom above another structure of this formula, a measured one (COD 2104688) in space group P2_1/c."]}, "run_times": {"this_property": ["r²SCAN DFPT Γ-point phonons, permittivity and Born charges with their ground state (10 atoms, 4×4×4 k-mesh, further k-points of its own for the field's response): 13 s on 16 vCPUs (AMD EPYC)."]}}